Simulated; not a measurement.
{"material": "amorphous Nb₃₅Al₇Te₅₈ oxide", "nominal_atomic_percent": {"Al": 2.23, "Nb": 11.15, "O": 68.15, "Te": 18.47}, "how_its_cells_were_made": "The learned potential PET-MAD-S 1.6 cooled 6 melts of about 102 atoms (starting temperature 3200 to 3600 K) at 70 to 78 K/ps, with its pressure corrected to DFT's, to 45% of their starting temperature, and then to 300 K in a few ps. VASP, in r²SCAN+rVV10 without spin, then relaxed each glass's atoms and volume at 0 K. Springs kept the hot anions from pairing. So fast a quench leaves more disorder than a real glass has, and the composition may really crystallise or unmix.", "cell": "Number 5 of 6. One cell's values scatter about the glass's.", "atoms_in_the_cell": {"Al": 1, "Nb": 11, "O": 67, "Te": 19}, "structure": {"method": "A learned potential's quench, last relaxed in r²SCAN+rVV10 by our DFT code.", "cubic_cell_side_angstrom": 11.561, "positions_angstrom": {"Al": [[1.64, 9.55, 11.04]], "Nb": [[8.95, 11.45, 9.89], [6.56, 11.44, 7.1], [9.65, 1.91, 6.09], [1.43, 3.63, 10.54], [0.23, 0.92, 8.0], [10.47, 5.83, 9.56], [8.27, 1.28, 3.18], [4.53, 7.11, 4.86], [11.11, 9.01, 8.32], [3.28, 0.78, 0.92], [11.5, 4.64, 3.35]], "O": [[3.16, 9.45, 10.13], [2.22, 10.85, 5.12], [6.95, 4.83, 2.96], [11.0, 2.84, 7.61], [7.04, 3.58, 0.26], [7.22, 5.79, 7.57], [7.64, 11.09, 3.01], [7.71, 0.95, 6.14], [11.05, 0.49, 9.88], [2.82, 0.25, 7.53], [4.29, 2.9, 3.53], [11.25, 6.47, 11.23], [11.56, 6.07, 5.24], [8.46, 9.0, 4.17], [9.62, 5.22, 3.24], [0.51, 6.28, 2.36], [0.46, 10.63, 7.77], [1.53, 4.59, 0.47], [7.62, 10.75, 11.3], [4.19, 5.52, 3.84], [0.22, 1.13, 6.04], [4.64, 5.78, 8.79], [1.81, 1.98, 0.21], [7.39, 9.64, 6.6], [8.7, 1.79, 10.45], [10.84, 3.65, 5.25], [1.16, 8.62, 0.89], [8.55, 3.39, 6.98], [5.07, 7.37, 6.72], [8.49, 2.95, 4.41], [9.92, 7.48, 8.94], [9.72, 0.88, 4.51], [0.8, 7.79, 7.31], [0.65, 4.9, 9.34], [6.59, 2.08, 2.7], [10.42, 5.42, 7.58], [6.34, 7.52, 4.26], [2.66, 6.62, 5.74], [1.78, 4.26, 3.96], [3.85, 8.59, 4.2], [5.34, 8.28, 11.0], [4.96, 10.21, 8.1], [2.61, 2.07, 5.32], [4.58, 5.6, 0.17], [6.71, 8.95, 1.83], [1.57, 11.22, 0.01], [5.04, 11.07, 5.74], [9.8, 0.8, 7.67], [4.55, 2.15, 0.91], [9.13, 4.64, 10.12], [7.37, 11.44, 8.81], [6.12, 4.07, 5.71], [0.53, 8.95, 9.84], [5.47, 1.4, 7.71], [1.55, 1.95, 8.96], [11.37, 3.24, 2.35], [6.74, 6.12, 10.25], [2.76, 0.65, 2.62], [11.24, 2.78, 10.91], [9.55, 10.01, 8.83], [10.03, 10.47, 11.37], [4.27, 10.74, 0.65], [3.31, 3.76, 10.03], [3.95, 0.72, 10.06], [8.2, 8.06, 11.42], [9.13, 1.54, 1.65], [10.23, 8.99, 6.31]], "Te": [[1.32, 6.72, 0.7], [6.51, 7.11, 0.34], [1.09, 7.59, 5.46], [6.58, 9.45, 3.64], [6.8, 3.85, 7.39], [0.09, 1.0, 0.13], [3.59, 10.26, 6.64], [4.84, 10.23, 10.39], [8.66, 9.65, 0.89], [6.0, 7.07, 8.37], [5.52, 3.48, 2.09], [8.88, 3.29, 0.04], [3.42, 3.95, 4.82], [1.47, 0.85, 4.44], [0.2, 4.41, 6.78], [8.14, 4.83, 4.36], [3.68, 1.7, 8.47], [8.56, 8.31, 5.95], [5.09, 4.56, 10.32]]}}, "density": {"method": "The volume that VASP's r²SCAN+rVV10 gave after the learned potential's quench.", "known_error": "It was 4% from the measured density (root mean square) in 45 oxide glasses and dense films.", "g_per_cm3": 4.88}, "thermal_conductivity": {"method": "Calculated by the harmonic theory of Allen and Feldman, in r²SCAN+rVV10 without spin, by our plane-wave PAW DFT code. That relaxed the cell's atoms again at its volume, to 0.003 eV/Å, and found its force constants by perturbation theory, at 500 eV and Γ. They were interpolated to 4×4×4 wavevectors, with the long-ranged forces of the Born charges. A mode's diffusivity sums its couplings to the others by the heat flux, and we gave that sum's delta function a Gaussian's standard deviation of 1 meV, which is four spacings of the lower half of the modes. The modes have Bose–Einstein statistics, and the structure is frozen at every temperature. Anharmonicity, the long free paths of sound waves, any electrons' heat and a film's interfaces are left out.", "known_error": "It usually reads low, and it failed its check on films. For about 55 bulk oxide glasses at room temperature, it gave a median 0.8 of the measured value, and 0.65 to 1.1 for eight in ten. About a quarter of those were measured as diffusivities, which we multiplied by our own heat capacities. For 19 oxide and nitride films the median was 0.8 too, but that range was 0.5 to 1.6, and it predicted the changes between one laboratory's films no better than assuming none. In–Zn and In–Ga–Zn oxides read 0.45 to 0.75, and no oxide of Hf or Zr could be checked. Other temperatures are nearly unchecked, and the cold values can be much lower still, as Si₃N₄'s was at 100 K.", "at_300_k_w_per_m_k": 0.552, "along_x_y_and_z_at_300_k_w_per_m_k": [0.6, 0.551, 0.506], "by_temperature_w_per_m_k": {"100 K": 0.307, "150 K": 0.402, "200 K": 0.469, "250 K": 0.517, "300 K": 0.552, "400 K": 0.598, "500 K": 0.625, "600 K": 0.641}}, "dielectric_response": {"method": "Perturbation theory in r²SCAN+rVV10 by our DFT code, on a shifted 2×2×2 mesh, with the ions' part from the harmonic modes at Γ. One soft mode can dominate that part in a cell.", "known_error": "These weren't themselves checked against measurements. In 356 oxide cells both constants were a median 2% above those of a method in VASP, whose static constant erred by about 25% against measured oxides. That one was 1.6 to 1.8 times too high for five of nine films with much La or Zr, and only 0.4 to 0.6 of the four highest measured constants, those of Nb₂O₅, SrTa₂O₆, LaLuO₃ and a bismuth borate.", "electronic_dielectric_constant": 4.38, "static_dielectric_constant": 20.9, "mean_born_charges_e": {"Al": 3.26, "Nb": 6.17, "O": -2.3, "Te": 4.37}}, "run_times": ["r²SCAN+rVV10 relaxation, perturbation theory with a field and Allen–Feldman sums in our DFT code (98 atoms): 734 s on 16 vCPUs (AMD EPYC)."]}